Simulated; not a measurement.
{"material": "amorphous Nb₁O₁.₈₂N₀.₄₅ on GaN", "family": "amorphous insulators on GaN and silicon carbide", "design": {"channel": "GaN", "host": "Nb", "guest": null, "share": 0.2, "nitrogen": 0.2}, "what": "one cell of amorphous Nb₁O₁.₈₂N₀.₄₅", "formula": "Nb31N15O55", "method": "Quenched from the melt with the learned potential PET-MAD, which also gave the vibrations, and relaxed with its cell in r²SCAN (our DFT code). The gap with vibrations is from one snapshot, so its difference from the gap at rest is noisy. A gap is at Γ. It passes over one filled level for every 20 anions, and up to as many empty ones that are spread over fewer than ten atoms. The number of empty levels that are passed over is 0 in r²SCAN, 0 in HSE06, and in dielectric-dependent PBE0 0 at rest and 1 in the snapshot. So those four gaps may not all end on the same level. With no empty level passed over in each, and the same filled ones, the gaps would be 2.81, 3.64, 3.96 and 3.62 eV. Our DFT code is version 0.2.0, and VASP is version 6.6.1, in our patched build r10. PET-MAD gives forces in two ways, as the gradient of its energy and by a quicker direct prediction, which needn't agree with it. This cell was quenched with the gradient, and the glasses in the method's own check against measurements with the direct forces. The optical permittivity is from r²SCAN in VASP.", "check_against_measurements": {"summary": "Barriers for holes were compared with 18 photoemission values from three groups, mostly of simple oxides on GaN. A change of insulator within one group's values was 0.63 eV off, against 1.03 eV for predicting no change, but among the metal oxides alone it was hardly better than predicting no change. Barriers for electrons failed the same check (1.6 eV off, no better than no change), and oxynitrides, the interface's own dipole and the other properties are unchecked.", "properties": {"barrier for holes": {"bar": "missed, with an error in a change of 0.63 eV, where 0.5 was allowed and predicting no change gives 1.03", "least_change_taken_as_resolved": "0.65 eV"}}, "failed": {"barrier for electrons": "an error in a change of 1.63 eV, against a bar of 0.50 and 1.60 for predicting no change"}}, "known_limit": "Against 12 measured cases on GaN and SiC, ten of this method's conduction edges were within about 0.8 eV, as often high as low. MgO's was about 3 eV too low, and that of an oxide of Al and Ti 1.5 eV too high. So a change in the barrier for electrons between insulators was no better than predicting none.", "caveats": ["By our own rule, a cell is partly crystallised if its cations' strongest Bragg peak is over half a perfect crystal's. Glassy ones have 0.15 to 0.4 of it, and some lie between.", "The hybrid's gaps of these glasses can miss those of real films by about 2 eV either way. Silica's is 9.9 eV against a measured 8.9 (Afanas'ev and Stesmans, 2000), and MgO's barriers on GaN are 2.3 eV for holes and 0.1 for electrons, against a measured 1.2 and 2.8 (Supardan and colleagues, 2019)."], "quench_ps": 13.8, "partly_crystallised": false, "density_g_cm3": 4.276, "optical_permittivity_zz": 5.126, "gap_ev": {"r2scan": 2.811, "hse06": 3.64, "dielectric_dependent_pbe0": 3.959, "dielectric_dependent_pbe0_with_vibrations": 3.834}, "cations": {"Nb": {"anions_around": 5.452, "median_bond_angstrom": 1.977}}, "largest_force_left_ev_angstrom": 0.053, "structure_from_learned_potential": {"lattice_angstrom": [[11.647, 0.0, 0.0], [0.0, 11.647, 0.0], [0.0, 0.0, 11.647]], "sites_fractional": [["O", 0.8473, 0.2452, 0.2613], ["Nb", 0.8457, 0.3886, 0.1769], ["Nb", 0.1052, 0.1957, 0.8914], ["Nb", 0.9723, 0.5035, 0.8807], ["O", 0.9437, 0.5549, 0.7234], ["O", 0.5274, 0.307, 0.8877], ["O", 0.8538, 0.1496, 0.5773], ["Nb", 0.083, 0.5354, 0.1257], ["Nb", 0.9392, 0.0313, 0.0801], ["O", 0.1123, 0.1613, 0.5267], ["O", 0.3597, 0.4647, 0.7431], ["N", 0.3132, 0.3377, 0.5191], ["Nb", 0.7611, 0.0653, 0.684], ["Nb", 0.419, 0.6234, 0.7749], ["O", 0.8202, 0.5765, 0.913], ["O", 0.4826, 0.7809, 0.7551], ["O", 0.9361, 0.3417, 0.4902], ["O", 0.0662, 0.7991, 0.8106], ["Nb", 0.8358, 0.6548, 0.6421], ["N", 0.0948, 0.588, 0.9518], ["Nb", 0.5295, 0.1683, 0.8078], ["Nb", 0.6935, 0.67, 0.908], ["O", 0.57, 0.6377, 0.3572], ["O", 0.2411, 0.8468, 0.9663], ["N", 0.226, 0.0159, 0.3769], ["O", 0.9755, 0.9407, 0.9648], ["O", 0.1291, 0.3565, 0.6509], ["O", 0.8671, 0.9836, 0.771], ["O", 0.9347, 0.6168, 0.3983], ["Nb", 0.4823, 0.58, 0.0319], ["N", 0.7823, 0.7708, 0.317], ["O", 0.4424, 0.8762, 0.3116], ["Nb", 0.4494, 0.8585, 0.1491], ["O", 0.7344, 0.346, 0.0542], ["O", 0.233, 0.2709, 0.8298], ["N", 0.4613, 0.9217, 0.988], ["N", 0.9203, 0.9033, 0.2049], ["Nb", 0.2197, 0.11, 0.2147], ["O", 0.4215, 0.7034, 0.1367], ["O", 0.6342, 0.6466, 0.0608], ["N", 0.0033, 0.4285, 0.2439], ["O", 0.018, 0.3557, 0.8617], ["Nb", 0.9983, 0.4665, 0.3987], ["O", 0.0446, 0.6788, 0.1967], ["O", 0.2456, 0.2531, 0.278], ["O", 0.2282, 0.1461, 0.0389], ["Nb", 0.083, 0.9946, 0.465], ["O", 0.6052, 0.9966, 0.7909], ["O", 0.0129, 0.1645, 0.7521], ["Nb", 0.5441, 0.8868, 0.652], ["O", 0.9563, 0.0645, 0.4004], ["N", 0.7656, 0.4896, 0.2672], ["Nb", 0.3032, 0.333, 0.6867], ["N", 0.5531, 0.5849, 0.8693], ["O", 0.0783, 0.9571, 0.6222], ["O", 0.941, 0.4571, 0.0482], ["O", 0.0699, 0.0785, 0.1943], ["N", 0.3429, 0.6209, 0.932], ["N", 0.612, 0.8899, 0.1444], ["Nb", 0.5824, 0.2999, 0.0462], ["N", 0.1551, 0.0334, 0.8602], ["O", 0.6852, 0.9699, 0.5866], ["O", 0.0484, 0.8433, 0.4057], ["O", 0.2206, 0.4898, 0.1628], ["O", 0.3566, 0.5524, 0.386], ["Nb", 0.9548, 0.7707, 0.2993], ["Nb", 0.4365, 0.6717, 0.464], ["Nb", 0.5516, 0.2126, 0.343], ["Nb", 0.6179, 0.9607, 0.982], ["N", 0.493, 0.4291, 0.0844], ["Nb", 0.8142, 0.1611, 0.3987], ["O", 0.3898, 0.0837, 0.8595], ["O", 0.9007, 0.7784, 0.5936], ["Nb", 0.3743, 0.962, 0.433], ["O", 0.7214, 0.7064, 0.7397], ["Nb", 0.3063, 0.3945, 0.3776], ["O", 0.7071, 0.8329, 0.9289], ["O", 0.3219, 0.9878, 0.1456], ["Nb", 0.021, 0.2522, 0.609], ["O", 0.2621, 0.6968, 0.743], ["O", 0.678, 0.195, 0.7358], ["Nb", 0.2981, 0.0076, 0.9636], ["N", 0.7215, 0.0466, 0.3366], ["O", 0.15, 0.4688, 0.4207], ["O", 0.4201, 0.9713, 0.598], ["O", 0.747, 0.5809, 0.5224], ["O", 0.989, 0.1752, 0.0107], ["O", 0.3321, 0.7894, 0.4764], ["Nb", 0.0334, 0.9468, 0.7844], ["O", 0.4501, 0.6039, 0.604], ["O", 0.4296, 0.2275, 0.6923], ["O", 0.6807, 0.2495, 0.4412], ["Nb", 0.7506, 0.922, 0.2355], ["Nb", 0.2055, 0.7076, 0.8897], ["Nb", 0.7258, 0.6174, 0.3652], ["N", 0.4598, 0.0953, 0.3955], ["O", 0.5968, 0.1271, 0.9696], ["O", 0.4647, 0.3455, 0.339], ["O", 0.7762, 0.0269, 0.0843], ["O", 0.5673, 0.2038, 0.1809], ["O", 0.5593, 0.7912, 0.5293]]}, "structure_after_r2scan": {"lattice_angstrom": [[11.577, 0.174, -0.599], [0.174, 11.455, 0.256], [-0.599, 0.256, 11.665]], "sites_fractional": [["O", 0.8306, 0.2483, 0.2464], ["Nb", 0.8361, 0.4062, 0.1791], ["Nb", 0.0866, 0.1998, 0.8887], ["Nb", 0.9875, 0.5166, 0.9084], ["O", 0.9744, 0.5589, 0.7465], ["O", 0.521, 0.3086, 0.8677], ["O", 0.8683, 0.145, 0.5634], ["Nb", 0.088, 0.5244, 0.1677], ["Nb", 0.9533, 0.0121, 0.0851], ["O", 0.1138, 0.1511, 0.5518], ["O", 0.3185, 0.4795, 0.7131], ["N", 0.2967, 0.3566, 0.487], ["Nb", 0.7839, 0.0913, 0.6866], ["Nb", 0.3905, 0.6278, 0.7609], ["O", 0.8235, 0.6006, 0.8651], ["O", 0.4622, 0.787, 0.7372], ["O", 0.9305, 0.3169, 0.4612], ["O", 0.0612, 0.7695, 0.8376], ["Nb", 0.8393, 0.6648, 0.6905], ["N", 0.1085, 0.5908, 0.9937], ["Nb", 0.5126, 0.1668, 0.7909], ["Nb", 0.6864, 0.6716, 0.9117], ["O", 0.5914, 0.6457, 0.3878], ["O", 0.2556, 0.8346, 0.9998], ["N", 0.2325, 0.0045, 0.4061], ["O", 0.99, 0.9096, 0.9889], ["O", 0.0969, 0.4009, 0.5713], ["O", 0.8723, 0.988, 0.7942], ["O", 0.9444, 0.6023, 0.4177], ["Nb", 0.49, 0.573, 0.0248], ["N", 0.7946, 0.767, 0.3255], ["O", 0.4292, 0.8463, 0.307], ["Nb", 0.4435, 0.8522, 0.1481], ["O", 0.7333, 0.354, 0.0418], ["O", 0.1597, 0.266, 0.7397], ["N", 0.451, 0.9259, 0.9832], ["N", 0.932, 0.901, 0.2253], ["Nb", 0.2464, 0.089, 0.2538], ["O", 0.4427, 0.6906, 0.1276], ["O", 0.6606, 0.6196, 0.0589], ["N", 0.9985, 0.4076, 0.252], ["O", 0.0465, 0.3645, 0.9102], ["Nb", 0.0193, 0.4565, 0.4142], ["O", 0.0528, 0.6763, 0.2162], ["O", 0.2473, 0.2431, 0.2731], ["O", 0.2244, 0.1747, 0.9913], ["Nb", 0.0912, 0.9891, 0.481], ["O", 0.5786, 0.9915, 0.8003], ["O", 0.9536, 0.2021, 0.7511], ["Nb", 0.5704, 0.8751, 0.6755], ["O", 0.9685, 0.0655, 0.3934], ["N", 0.7668, 0.495, 0.2822], ["Nb", 0.2742, 0.3452, 0.6431], ["N", 0.544, 0.6015, 0.8611], ["O", 0.0757, 0.9454, 0.639], ["O", 0.925, 0.4963, 0.0622], ["O", 0.1005, 0.0564, 0.1805], ["N", 0.3418, 0.5941, 0.9248], ["N", 0.6061, 0.8861, 0.1524], ["Nb", 0.5867, 0.2945, 0.0292], ["N", 0.1383, 0.0231, 0.8574], ["O", 0.7016, 0.9811, 0.6141], ["O", 0.0539, 0.8317, 0.4395], ["O", 0.2348, 0.4597, 0.1758], ["O", 0.3798, 0.5583, 0.3629], ["Nb", 0.9679, 0.7646, 0.3178], ["Nb", 0.4417, 0.6771, 0.4592], ["Nb", 0.5509, 0.1899, 0.3241], ["Nb", 0.6076, 0.9601, 0.9868], ["N", 0.495, 0.4181, 0.0753], ["Nb", 0.8212, 0.1664, 0.388], ["O", 0.3741, 0.0992, 0.8501], ["O", 0.9061, 0.7945, 0.6581], ["Nb", 0.4027, 0.9453, 0.4524], ["O", 0.6914, 0.7459, 0.7294], ["Nb", 0.3157, 0.4093, 0.338], ["O", 0.698, 0.8304, 0.9383], ["O", 0.3278, 0.0058, 0.1346], ["Nb", 0.0174, 0.2519, 0.6105], ["O", 0.254, 0.723, 0.7593], ["O", 0.6664, 0.19, 0.729], ["Nb", 0.2904, 0.0205, 0.9556], ["N", 0.7248, 0.0433, 0.332], ["O", 0.157, 0.5067, 0.3618], ["O", 0.4505, 0.9991, 0.597], ["O", 0.7787, 0.5947, 0.5554], ["O", 0.9764, 0.1524, 0.9881], ["O", 0.3244, 0.7867, 0.4761], ["Nb", 0.0243, 0.9191, 0.7868], ["O", 0.4556, 0.6058, 0.6021], ["O", 0.4057, 0.2383, 0.675], ["O", 0.6786, 0.2357, 0.4309], ["Nb", 0.7562, 0.9234, 0.2349], ["Nb", 0.2126, 0.7053, 0.9185], ["Nb", 0.7466, 0.6186, 0.3882], ["N", 0.4397, 0.0749, 0.3494], ["O", 0.5941, 0.127, 0.9615], ["O", 0.4635, 0.3278, 0.3246], ["O", 0.7805, 0.0118, 0.083], ["O", 0.5708, 0.1972, 0.1674], ["O", 0.5395, 0.8247, 0.5175]]}, "run_times": ["r²SCAN and HSE06 on the channel's crystal in our DFT code (4 atoms): 11 s on 16 vCPUs (Intel Xeon).", "melt and quench of the insulator on the channel with PET-MAD, 10 runs (284 atoms): 994 to 1,661 s each on 16 vCPUs (AMD EPYC, Intel Xeon).", "r²SCAN relaxation of the stack in our DFT code, 10 runs (374 atoms): 409 to 1,223 s each on 16 vCPUs (AMD EPYC, Intel Xeon).", "melt, quench and vibrations of the glass with PET-MAD, on its energy's gradient, 6 runs (101 atoms): 2,544 to 3,145 s each on 4 vCPUs (AMD EPYC).", "r²SCAN relaxation of the glass in our DFT code, 6 runs (101 atoms): 248 to 1,677 s each on 16 vCPUs (AMD EPYC, Intel Xeon).", "levels of the glass in our DFT code, once with HSE06 and twice with dielectric-dependent PBE0, 6 runs (101 atoms): 246 to 485 s each on 16 vCPUs (AMD EPYC, Intel Xeon)."]}